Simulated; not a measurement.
{"material": "amorphous SiO₂/largely crystalline HfO₂ with an oxide layer of 75% Lu and 25% Sn", "family": "dipole layers between amorphous silica and largely crystalline hafnia", "design": {"dopant": "Sn", "codopant": "Lu", "share": 75}, "added_cations_1e14_per_cm2": {"Lu": 5.44, "Sn": 1.81}, "method": "Learned potentials made this structure. NEP89 quenched the two films, and PET-MAD relaxed them, and then, with every mass set to 25 u, melted the middle of the stack at 5000 K, held it at 3200 K for 4.5 ps, cooled it to 1400 K in 9 ps and then to 100 K, and relaxed it. r²SCAN at 500 eV (PAW, Γ point, dipole correction) then relaxed it for up to 12 steps, towards 0.12 eV/Å. Atoms tagged 0 stayed where the potentials put them, and those tagged 2 moved as one body. The undoped stacks' and crystalline oxides' values were calculated beforehand in the DFT code, with the same PAW files. A threshold shift is the vacuum step of a blank, which is the same stack with a layer of HfO₂, less this stack's.", "check_against_measurements": "This method missed its check: for six elements, differences between mean shifts were 0.32 V off, where 0.25 was allowed and predicting no change gives 0.44. That supports a large change's direction, and not its size. The other quantities are unchecked. No measured shift was compared for Lu. No measured shift was compared for Sn.", "limits": "There is no silicon channel, gate metal or fixed charge, and the layer was put at the interface by hand. The potentials have no explicit long-range electrostatics. PET-MAD's energies favour large dipoles more than r²SCAN's do, so it probably exaggerates differences between layers. The slab's free faces can set its gap. The melt's height is fixed by an assumed volume for each oxide, which the added thickness mostly repeats.", "note": "This is one small glass. Its step scatters from glass to glass by 0.6 to 1.2 V, depending on the layer, so only the mean of many is a prediction. A state's shares are as the DFT code divides it among the atoms, and another division would give other shares.", "zero_of_the_shifts": "The blank only adds HfO₂ to HfO₂, which should shift nothing, yet its vacuum step lies 0.26 ± 0.05 V from that of the stack with no layer, for an unknown cause. So the zero of these shifts is unsure by about that much, and those from the blank were mostly more negative than the measured ones.", "threshold_shift_of_all_cells_V": {"mean": -0.332, "standard_error": 0.072, "cells": 120, "mean_from_the_stack_with_no_layer": -0.061}, "r2SCAN": {"vacuum_step_hafnia_less_silica_eV": -1.419, "slab_gap_eV": 4.022, "highest_filled_state_shares": {"O": 0.92, "Si": 0.0, "Hf": 0.01, "Sn": 0.01, "Lu": 0.05}, "lowest_empty_state_shares": {"O": 0.57, "Si": 0.03, "Hf": 0.13, "Sn": 0.19, "Lu": 0.09}, "threshold_shift_V": 0.454, "largest_force_left_eV_per_angstrom": 0.098, "dopants": {"Lu": {"effective_coordination_number": 5.47, "oxygen_bond_angstrom": 2.233, "share_of_its_oxygens_on_Si": 0.5, "share_of_its_oxygens_on_Hf": 0.42}, "Sn": {"effective_coordination_number": 4.91, "oxygen_bond_angstrom": 2.02, "share_of_its_oxygens_on_Si": 0.3, "share_of_its_oxygens_on_Hf": 0.4}}, "Si_O_Si_bridges": 41, "oxygens_on_one_Si": 14, "O_O_bonds": 0}, "HSE06_on_that_structure": {"vacuum_step_hafnia_less_silica_eV": -1.525, "slab_gap_eV": 5.163}, "structure_from_the_learned_potentials": {"cell_angstrom": [10.5, 10.5, 29.0], "elements": "O Si Si Si O O O Si O O O O O O O Si O O Si Si O O Si O O Si O O Si O Si O Si O Si O O O Si O O O O O Si Si O O O Si O O O O Si O O Si O O O O O Si O Si O Si Si Si O O O O Hf O O O Hf Hf O Hf O Hf Hf O O Hf O O O O Hf O O O O Hf Hf O O O Hf O O Hf O O O O Hf O Hf Hf O O Hf Hf Hf O O O O O O O O O Hf O O Hf Hf Hf Hf O O O O Hf O O O O Sn O O O Lu O Lu Lu O O O O O O Lu Lu Sn O O O Lu", "tags": "000101011001010100111011011100010111100000010000100101010111101011000101121212111112222212121112122222221121222112121211212212111121221211222111111111111111111111111", "positions_angstrom": [[7.743, 0.365, 5.548], [9.655, 6.299, 8.167], [7.18, 1.645, 6.423], [8.519, 6.23, 11.081], [1.966, 5.513, 5.75], [2.886, 3.849, 9.745], [10.245, 7.582, 7.382], [2.038, 9.414, 10.386], [1.485, 0.403, 10.881], [6.762, 8.245, 5.354], [7.498, 1.3, 8.001], [9.143, 9.944, 12.023], [8.402, 5.485, 7.516], [8.549, 5.248, 15.363], [0.429, 5.288, 8.088], [10.087, 8.626, 12.11], [3.124, 0.401, 6.774], [3.268, 7.054, 7.512], [1.598, 8.639, 14.502], [3.566, 3.678, 11.198], [4.818, 9.406, 13.756], [9.973, 4.476, 5.797], [4.309, 7.855, 13.586], [4.958, 4.557, 11.374], [5.882, 6.712, 7.341], [1.191, 3.185, 12.498], [6.918, 6.357, 10.901], [7.295, 10.159, 10.107], [1.796, 0.036, 7.644], [5.55, 1.588, 6.224], [4.544, 6.226, 8.099], [0.748, 8.504, 10.954], [3.195, 3.532, 8.191], [9.234, 6.585, 9.676], [8.523, 1.289, 15.743], [8.332, 2.55, 14.786], [7.381, 0.138, 15.879], [1.057, 1.199, 8.539], [6.973, 10.341, 8.55], [4.412, 6.795, 5.214], [4.245, 4.676, 7.717], [9.366, 8.758, 5.362], [4.045, 2.17, 8.3], [4.129, 2.222, 11.668], [7.913, 9.271, 5.943], [8.308, 4.665, 6.119], [7.144, 5.593, 5.315], [2.264, 9.379, 8.69], [2.427, 4.221, 12.224], [2.872, 6.86, 5.935], [5.365, 10.351, 8.192], [4.631, 6.501, 9.683], [7.734, 9.245, 7.591], [3.316, 9.327, 11.327], [6.051, 6.814, 5.729], [9.44, 1.11, 10.096], [7.751, 3.126, 6.093], [8.305, 0.502, 11.103], [9.958, 0.52, 15.628], [5.621, 1.631, 17.856], [0.15, 8.614, 13.659], [1.903, 3.441, 7.179], [8.864, 4.789, 11.702], [0.908, 4.65, 6.656], [0.66, 2.77, 11.0], [5.346, 6.144, 11.086], [0.64, 10.018, 6.673], [0.274, 8.526, 6.182], [4.538, 0.976, 7.342], [0.518, 1.431, 10.08], [1.712, 7.989, 5.544], [9.084, 7.357, 12.098], [6.706, 4.512, 13.605], [2.219, 5.768, 21.964], [10.203, 2.245, 19.668], [10.192, 2.273, 21.758], [8.612, 9.306, 18.019], [2.22, 9.269, 21.967], [4.851, 2.236, 19.669], [4.839, 5.843, 19.488], [3.359, 3.078, 18.816], [9.898, 5.735, 19.586], [3.312, 9.069, 18.041], [3.685, 9.267, 23.365], [6.35, 0.524, 22.263], [7.465, 2.276, 21.966], [4.937, 5.774, 21.781], [6.35, 7.522, 22.263], [0.974, 2.006, 18.117], [4.98, 0.521, 23.738], [0.11, 3.741, 13.563], [7.796, 4.024, 23.782], [9.946, 9.319, 19.675], [5.768, 4.056, 20.059], [0.879, 4.037, 20.051], [7.462, 9.274, 21.968], [5.03, 7.238, 14.93], [3.685, 2.267, 23.365], [8.942, 2.273, 23.346], [10.234, 7.523, 23.712], [7.794, 0.525, 23.78], [10.191, 5.772, 21.758], [3.684, 5.768, 23.363], [4.937, 9.273, 21.782], [0.869, 7.563, 20.096], [2.203, 0.338, 18.374], [2.537, 7.517, 23.781], [8.853, 0.678, 19.663], [2.537, 4.018, 23.781], [4.981, 7.519, 23.738], [1.105, 0.518, 22.246], [5.908, 3.897, 16.388], [2.093, 7.458, 18.479], [1.105, 4.018, 22.243], [3.632, 0.47, 19.782], [2.537, 0.517, 23.786], [8.792, 4.037, 16.992], [8.942, 5.772, 23.345], [1.833, 4.087, 17.881], [1.086, 8.052, 15.925], [10.236, 4.019, 23.714], [0.13, 3.705, 16.563], [10.233, 0.522, 23.713], [4.981, 4.021, 23.739], [6.132, 7.538, 20.064], [4.938, 2.274, 21.782], [6.192, 0.474, 20.091], [6.02, 9.288, 18.003], [4.694, 9.193, 19.628], [3.04, 1.03, 16.672], [2.22, 2.266, 21.967], [7.396, 7.527, 18.302], [1.105, 7.519, 22.243], [8.941, 9.272, 23.346], [7.283, 0.464, 18.324], [7.464, 5.773, 21.966], [4.824, 1.771, 14.418], [9.036, 3.809, 19.117], [7.795, 7.522, 23.78], [6.35, 4.023, 22.264], [10.19, 9.272, 21.758], [0.736, 9.314, 18.12], [0.885, 0.442, 20.153], [8.518, 5.87, 17.951], [4.513, 2.496, 16.274], [2.089, 10.175, 14.499], [0.698, 5.906, 18.086], [8.405, 1.954, 17.274], [1.341, 1.843, 15.435], [2.746, 3.533, 16.142], [5.939, 2.686, 12.854], [3.359, 0.412, 12.853], [3.174, 5.675, 18.28], [8.851, 7.531, 19.825], [1.812, 1.942, 13.344], [7.476, 1.552, 11.983], [2.702, 7.711, 13.764], [7.527, 7.836, 16.137], [5.835, 9.128, 15.752], [9.623, 8.893, 16.112], [8.708, 4.266, 13.623], [3.583, 7.491, 19.94], [4.806, 7.022, 12.304], [5.819, 6.337, 17.819], [6.389, 5.722, 15.561]]}, "structure_after_r2SCAN": {"cell_angstrom": [10.5, 10.5, 29.0], "elements": "O Si Si Si O O O Si O O O O O O O Si O O Si Si O O Si O O Si O O Si O Si O Si O Si O O O Si O O O O O Si Si O O O Si O O O O Si O O Si O O O O O Si O Si O Si Si Si O O O O Hf O O O Hf Hf O Hf O Hf Hf O O Hf O O O O Hf O O O O Hf Hf O O O Hf O O Hf O O O O Hf O Hf Hf O O Hf Hf Hf O O O O O O O O O Hf O O Hf Hf Hf Hf O O O O Hf O O O O Sn O O O Lu O Lu Lu O O O O O O Lu Lu Sn O O O Lu", "tags": "000101011001010100111011011100010111100000010000100101010111101011000101121212111112222212121112122222221121222112121211212212111121221211222111111111111111111111111", "positions_angstrom": [[7.743, 0.365, 5.548], [9.655, 6.299, 8.167], [7.18, 1.645, 6.423], [8.57, 6.14, 11.001], [1.966, 5.513, 5.75], [2.843, 3.86, 9.72], [10.245, 7.582, 7.382], [2.035, 9.316, 10.355], [1.518, 0.305, 10.873], [6.762, 8.245, 5.354], [7.498, 1.3, 8.001], [9.17, 9.84, 12.021], [8.402, 5.485, 7.516], [8.674, 5.085, 15.11], [0.429, 5.288, 8.088], [10.081, 8.497, 12.054], [3.124, 0.401, 6.774], [3.268, 7.054, 7.512], [1.719, 8.401, 14.315], [3.618, 3.571, 11.098], [4.88, 9.222, 13.581], [9.973, 4.476, 5.797], [4.379, 7.675, 13.447], [5.039, 4.406, 11.209], [5.882, 6.712, 7.341], [1.316, 3.087, 12.444], [6.989, 6.164, 10.705], [7.306, 10.128, 10.103], [1.796, 0.036, 7.644], [5.55, 1.588, 6.224], [4.544, 6.226, 8.099], [0.735, 8.408, 10.902], [3.195, 3.532, 8.191], [9.292, 6.652, 9.66], [8.666, 1.079, 15.483], [8.497, 2.411, 14.618], [7.5, -0.037, 15.604], [1.057, 1.199, 8.539], [6.973, 10.341, 8.55], [4.412, 6.795, 5.214], [4.245, 4.676, 7.717], [9.366, 8.758, 5.362], [4.045, 2.17, 8.3], [4.166, 2.087, 11.455], [7.913, 9.271, 5.943], [8.308, 4.665, 6.119], [7.144, 5.593, 5.315], [2.264, 9.379, 8.69], [2.578, 4.102, 12.222], [2.872, 6.86, 5.935], [5.365, 10.351, 8.192], [4.623, 6.477, 9.674], [7.734, 9.245, 7.591], [3.34, 9.168, 11.239], [6.051, 6.814, 5.729], [9.504, 1.003, 10.078], [7.751, 3.126, 6.093], [8.377, 0.411, 11.077], [10.074, 0.283, 15.339], [5.82, 1.408, 17.525], [0.203, 8.397, 13.579], [1.903, 3.441, 7.179], [9.021, 4.7, 11.525], [0.908, 4.65, 6.656], [0.742, 2.706, 10.959], [5.433, 5.994, 10.974], [0.64, 10.018, 6.673], [0.274, 8.526, 6.182], [4.538, 0.976, 7.342], [0.57, 1.358, 10.083], [1.712, 7.989, 5.544], [9.017, 7.271, 12.076], [6.822, 4.397, 13.344], [2.414, 5.52, 21.596], [10.376, 2.001, 19.294], [10.387, 2.025, 21.389], [8.772, 9.063, 17.71], [2.415, 9.021, 21.599], [5.042, 2.015, 19.32], [4.989, 5.587, 19.124], [3.576, 2.914, 18.489], [10.072, 5.503, 19.243], [3.5, 8.842, 17.674], [3.88, 9.02, 22.996], [6.545, 0.277, 21.894], [7.66, 2.028, 21.597], [5.132, 5.526, 21.412], [6.545, 7.274, 21.895], [1.184, 1.756, 17.757], [5.175, 0.274, 23.369], [0.224, 3.663, 13.454], [7.991, 3.777, 23.413], [10.136, 9.078, 19.331], [5.98, 3.817, 19.709], [1.075, 3.786, 19.676], [7.657, 9.026, 21.599], [5.05, 7.07, 14.816], [3.88, 2.019, 22.996], [9.137, 2.025, 22.977], [10.429, 7.275, 23.344], [7.989, 0.278, 23.412], [10.386, 5.524, 21.389], [3.879, 5.52, 22.994], [5.132, 9.025, 21.413], [1.063, 7.338, 19.717], [2.399, 0.084, 18.053], [2.732, 7.269, 23.412], [9.048, 0.428, 19.353], [2.732, 3.77, 23.412], [5.176, 7.271, 23.369], [1.3, 0.27, 21.877], [6.083, 3.682, 16.071], [2.25, 7.229, 18.053], [1.3, 3.77, 21.874], [3.828, 0.238, 19.437], [2.732, 0.269, 23.417], [8.918, 3.806, 16.684], [9.137, 5.524, 22.977], [2.0, 3.889, 17.56], [1.283, 7.751, 15.733], [10.431, 3.772, 23.345], [0.262, 3.47, 16.302], [10.428, 0.274, 23.345], [5.176, 3.773, 23.37], [6.3, 7.278, 19.722], [5.133, 2.027, 21.413], [6.381, 0.245, 19.758], [6.195, 9.054, 17.713], [4.855, 8.939, 19.29], [3.261, 0.81, 16.383], [2.415, 2.018, 21.598], [7.568, 7.286, 18.003], [1.3, 7.271, 21.874], [9.136, 9.024, 22.977], [7.468, 0.227, 18.027], [7.659, 5.525, 21.597], [4.937, 1.578, 14.131], [9.205, 3.577, 18.817], [7.99, 7.274, 23.411], [6.545, 3.776, 21.895], [10.385, 9.024, 21.389], [0.897, 9.118, 17.765], [1.083, 0.208, 19.797], [8.674, 5.635, 17.654], [4.677, 2.298, 15.992], [2.171, 9.943, 14.308], [0.851, 5.682, 17.738], [8.606, 1.706, 17.03], [1.45, 1.63, 15.29], [2.909, 3.312, 15.842], [5.992, 2.606, 12.615], [3.463, 0.277, 12.713], [3.342, 5.464, 17.878], [9.033, 7.299, 19.505], [1.912, 1.798, 13.224], [7.626, 1.525, 11.936], [2.774, 7.481, 13.515], [7.655, 7.628, 15.829], [5.959, 8.959, 15.517], [9.762, 8.639, 15.803], [8.812, 4.081, 13.398], [3.752, 7.244, 19.55], [4.987, 6.833, 12.238], [5.995, 6.089, 17.492], [6.508, 5.564, 15.29]]}, "run_times": ["melt and quench of 2 cells with the learned potential PET-MAD, 64 runs (165 atoms): 3,863 to 7,156 s each on 4 vCPUs (AMD EPYC).", "r²SCAN relaxation, 128 runs (165 atoms): 141 to 1,082 s each on 16 vCPUs (AMD EPYC, Intel Xeon).", "HSE06 single point, 4 runs (165 atoms): 471 to 678 s each on 16 vCPUs (AMD EPYC)."]}